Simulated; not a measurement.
{"formula": "GdFeO3", "space_group": "Pnma", "property": "infrared spectrum", "method": {"name": "r²SCAN+U (U = 2.5 eV on Fe), from the harmonic vibrations at Γ and the Born charges, with those charges from Berry phases, and with the electronic permittivity in HSE06", "program": "dft", "known_error": "In our tests of r²SCAN on 200 measured infrared and Raman lines of 41 crystals, half of the frequencies were within 1.6% and nine in ten within 7%, soft ones worst, but no intensity was compared with a measurement; none of those tests was on a magnet."}, "notes": ["In our tests HSE06's electronic permittivity was 5% below the measured one in MnO, and 7 to 25% below PBEsol+U's in four oxides.", "By symmetry, the optical modes are 7Ag + 5B1g + 7B2g + 5B3g, seen in Raman spectra alone; 9B1u + 7B2u + 9B3u, seen in infrared spectra alone; and 8Au, seen in neither.", "Only a few kinds of bond are examined in naming a mode's motion, so it may also stretch others.", "The magnetic order has less symmetry than the atoms, and the modes are averaged over its domains, so any splitting that it causes is left out.", "The lines are at their harmonic, transverse frequencies. Stability away from Γ wasn't calculated. Intensities are areas, averaged over directions and for a mole of the formula as it's written. A relative one has the largest as 100, and is null where symmetry forbids the line. Brackets give the direction of the field that is absorbed. Only the main shares of the kinetic energy are given.", "The remaining notes are on the crystal's structure and ground state.", "In our tests on oxides, the gap in r²SCAN with a U missed measured ones by 0.5 eV on average, and was about as often too wide as too narrow.", "r²SCAN+U can choose the wrong magnetic order, or give one to a crystal that really has none."], "caution": "The crystal's structure or ground state is in some doubt; see the notes after the results.", "structure": {"cell": {"a": 5.619, "b": 7.684, "c": 5.347}, "sites": [["Gd", "4c", 0.0638, 0.25, 0.4831], ["Fe", "4a", 0, 0, 0], ["O", "4c", 0.4653, 0.25, 0.6039], ["O", "8d", 0.1987, 0.554, 0.6967]], "relaxed_in": "r²SCAN+U (U = 2.5 eV on Fe)", "starting_structure": "a measured one from the Crystallography Open Database"}, "values": {"infrared_active_lines": 25, "strongest_line_cm-1": 305, "its_intensity_km_per_mol": 843, "total_intensity_km_per_mol": 5154, "highest_polar_longitudinal_frequency_cm-1": 651, "lines": [{"frequency_cm-1": 83, "symmetry": "Au", "relative_intensity": null, "raman_active": false, "kinetic_energy": "Gd 85%"}, {"frequency_cm-1": 102, "symmetry": "B3u (∥ a)", "relative_intensity": 0, "raman_active": false, "kinetic_energy": "Gd 81%, Fe 17%"}, {"frequency_cm-1": 108, "symmetry": "B2g", "relative_intensity": null, "raman_active": true, "kinetic_energy": "Gd 98%"}, {"frequency_cm-1": 109, "symmetry": "Ag", "relative_intensity": null, "raman_active": true, "kinetic_energy": "Gd 97%"}, {"frequency_cm-1": 111, "symmetry": "B1u (∥ c)", "relative_intensity": 0, "raman_active": false, "kinetic_energy": "Gd 80%, Fe 17%"}, {"frequency_cm-1": 126, "symmetry": "B3g", "relative_intensity": null, "raman_active": true, "kinetic_energy": "Gd 96%"}, {"frequency_cm-1": 136, "symmetry": "Ag", "relative_intensity": null, "raman_active": true, "kinetic_energy": "Gd 90%"}, {"frequency_cm-1": 147, "symmetry": "B1g", "relative_intensity": null, "raman_active": true, "kinetic_energy": "Gd 87%"}, {"frequency_cm-1": 157, "symmetry": "B2g", "relative_intensity": null, "raman_active": true, "kinetic_energy": "Gd 99%"}, {"frequency_cm-1": 159, "symmetry": "B2u (∥ b)", "relative_intensity": 29, "raman_active": false, "kinetic_energy": "O 42%, Gd 34%, Fe 24%"}, {"frequency_cm-1": 163, "symmetry": "Au", "relative_intensity": null, "raman_active": false, "kinetic_energy": "Fe 58%, O 31%"}, {"frequency_cm-1": 166, "symmetry": "B2u (∥ b)", "relative_intensity": 4, "raman_active": false, "kinetic_energy": "Fe 81%, O 19%"}, {"frequency_cm-1": 172, "symmetry": "B1u (∥ c)", "relative_intensity": 28, "raman_active": false, "kinetic_energy": "Gd 36%, O 34%, Fe 30%"}, {"frequency_cm-1": 189, "symmetry": "B3u (∥ a)", "relative_intensity": 7, "raman_active": false, "kinetic_energy": "Fe 51%, Gd 36%"}, {"frequency_cm-1": 201, "symmetry": "Au", "relative_intensity": null, "raman_active": false, "kinetic_energy": "Fe 94%"}, {"frequency_cm-1": 239, "symmetry": "B3u (∥ a)", "relative_intensity": 49, "raman_active": false, "kinetic_energy": "Fe 49%, O 49%"}, {"frequency_cm-1": 240, "symmetry": "B1g", "relative_intensity": null, "raman_active": true, "kinetic_energy": "O 94%"}, {"frequency_cm-1": 245, "symmetry": "Au", "relative_intensity": null, "raman_active": false, "kinetic_energy": "O 63%, Fe 37%"}, {"frequency_cm-1": 248, "symmetry": "Ag", "relative_intensity": null, "raman_active": true, "kinetic_energy": "O 89%"}, {"frequency_cm-1": 253, "symmetry": "B1u (∥ c)", "relative_intensity": 70, "raman_active": false, "kinetic_energy": "Fe 66%, O 31%"}, {"frequency_cm-1": 268, "symmetry": "B2u (∥ b)", "relative_intensity": 51, "raman_active": false, "kinetic_energy": "Fe 69%, O 30%"}, {"frequency_cm-1": 281, "symmetry": "B1u (∥ c)", "relative_intensity": 23, "raman_active": false, "kinetic_energy": "Fe 57%, O 36%"}, {"frequency_cm-1": 288, "symmetry": "B2g", "relative_intensity": null, "raman_active": true, "kinetic_energy": "O 99%"}, {"frequency_cm-1": 291, "symmetry": "B3u (∥ a)", "relative_intensity": 20, "raman_active": false, "kinetic_energy": "O 63%, Fe 28%"}, {"frequency_cm-1": 305, "symmetry": "B2u (∥ b)", "relative_intensity": 5, "raman_active": false, "kinetic_energy": "Fe 84%"}, {"frequency_cm-1": 305, "symmetry": "B3u (∥ a)", "relative_intensity": 100, "raman_active": false, "kinetic_energy": "Fe 61%, O 36%", "motion": "stretches Fe–O"}, {"frequency_cm-1": 306, "symmetry": "Au", "relative_intensity": null, "raman_active": false, "kinetic_energy": "Fe 80%, O 19%"}, {"frequency_cm-1": 315, "symmetry": "B3g", "relative_intensity": null, "raman_active": true, "kinetic_energy": "O 96%"}, {"frequency_cm-1": 324, "symmetry": "B1u (∥ c)", "relative_intensity": 0, "raman_active": false, "kinetic_energy": "O 70%, Fe 26%"}, {"frequency_cm-1": 325, "symmetry": "Ag", "relative_intensity": null, "raman_active": true, "kinetic_energy": "O 100%"}, {"frequency_cm-1": 333, "symmetry": "B3u (∥ a)", "relative_intensity": 0, "raman_active": false, "kinetic_energy": "O 53%, Fe 40%"}, {"frequency_cm-1": 340, "symmetry": "B2u (∥ b)", "relative_intensity": 78, "raman_active": false, "kinetic_energy": "O 83%, Fe 15%", "motion": "stretches Fe–O"}, {"frequency_cm-1": 346, "symmetry": "B1u (∥ c)", "relative_intensity": 19, "raman_active": false, "kinetic_energy": "Fe 61%, O 32%", "motion": "stretches Fe–O"}, {"frequency_cm-1": 347, "symmetry": "Au", "relative_intensity": null, "raman_active": false, "kinetic_energy": "O 82%, Fe 16%", "motion": "stretches Fe–O"}, {"frequency_cm-1": 348, "symmetry": "B2g", "relative_intensity": null, "raman_active": true, "kinetic_energy": "O 99%"}, {"frequency_cm-1": 349, "symmetry": "B1g", "relative_intensity": null, "raman_active": true, "kinetic_energy": "O 96%"}, {"frequency_cm-1": 385, "symmetry": "B1u (∥ c)", "relative_intensity": 52, "raman_active": false, "kinetic_energy": "O 81%, Fe 18%"}, {"frequency_cm-1": 394, "symmetry": "Ag", "relative_intensity": null, "raman_active": true, "kinetic_energy": "O 98%"}, {"frequency_cm-1": 413, "symmetry": "Ag", "relative_intensity": null, "raman_active": true, "kinetic_energy": "O 100%", "motion": "stretches Fe–O"}, {"frequency_cm-1": 416, "symmetry": "B3u (∥ a)", "relative_intensity": 19, "raman_active": false, "kinetic_energy": "O 85%"}, {"frequency_cm-1": 421, "symmetry": "B1g", "relative_intensity": null, "raman_active": true, "kinetic_energy": "O 100%", "motion": "stretches Fe–O"}, {"frequency_cm-1": 421, "symmetry": "B3g", "relative_intensity": null, "raman_active": true, "kinetic_energy": "O 100%", "motion": "stretches Fe–O"}, {"frequency_cm-1": 454, "symmetry": "B3g", "relative_intensity": null, "raman_active": true, "kinetic_energy": "O 100%"}, {"frequency_cm-1": 468, "symmetry": "B2g", "relative_intensity": null, "raman_active": true, "kinetic_energy": "O 99%"}, {"frequency_cm-1": 474, "symmetry": "Ag", "relative_intensity": null, "raman_active": true, "kinetic_energy": "O 100%"}, {"frequency_cm-1": 486, "symmetry": "B1u (∥ c)", "relative_intensity": 1, "raman_active": false, "kinetic_energy": "O 98%"}, {"frequency_cm-1": 487, "symmetry": "Au", "relative_intensity": null, "raman_active": false, "kinetic_energy": "O 95%", "motion": "stretches Fe–O"}, {"frequency_cm-1": 490, "symmetry": "B2u (∥ b)", "relative_intensity": 1, "raman_active": false, "kinetic_energy": "O 97%", "motion": "stretches Fe–O"}, {"frequency_cm-1": 514, "symmetry": "B3u (∥ a)", "relative_intensity": 18, "raman_active": false, "kinetic_energy": "O 97%", "motion": "stretches Fe–O"}, {"frequency_cm-1": 516, "symmetry": "Au", "relative_intensity": null, "raman_active": false, "kinetic_energy": "O 98%", "motion": "stretches Fe–O"}, {"frequency_cm-1": 527, "symmetry": "B2u (∥ b)", "relative_intensity": 24, "raman_active": false, "kinetic_energy": "O 97%", "motion": "stretches Fe–O"}, {"frequency_cm-1": 527, "symmetry": "B2g", "relative_intensity": null, "raman_active": true, "kinetic_energy": "O 100%"}, {"frequency_cm-1": 529, "symmetry": "B3u (∥ a)", "relative_intensity": 0, "raman_active": false, "kinetic_energy": "O 83%, Fe 17%"}, {"frequency_cm-1": 543, "symmetry": "B1u (∥ c)", "relative_intensity": 11, "raman_active": false, "kinetic_energy": "O 98%", "motion": "stretches Fe–O"}, {"frequency_cm-1": 600, "symmetry": "B1g", "relative_intensity": null, "raman_active": true, "kinetic_energy": "O 98%", "motion": "stretches Fe–O"}, {"frequency_cm-1": 621, "symmetry": "B2g", "relative_intensity": null, "raman_active": true, "kinetic_energy": "O 100%", "motion": "stretches Fe–O"}, {"frequency_cm-1": 649, "symmetry": "B3g", "relative_intensity": null, "raman_active": true, "kinetic_energy": "O 100%", "motion": "stretches Fe–O"}]}, "ground_state": {"method": "r²SCAN+U", "program": "dft", "energy_above_hull_meV_per_atom": 0, "magnetic_order": "antiferromagnetic", "kind_of_order_is_decided_in_this_method": false}, "notes_on_the_results": {"notes": ["The Born charges, as means over directions and each element's atoms, are 3.99 for Gd, 3.99 for Fe and −2.66 for O. A line's dipole needn't follow from the mean Born charges, since their principal values run from −3.34 to −1.98 for O.", "The remaining notes are on the crystal's structure and ground state.", "Learned potentials relaxed some other structures of this formula and put them higher, and DFT didn't calculate them, so one may still be lower.", "The magnetic order is undecided, since the lowest states are too close to rank with confidence."]}, "run_times": {"this_property": ["r²SCAN+U finite-difference Γ-point phonons with their ground state (20 atoms, 72 k-points, spin-polarised): 11 min on 16 vCPUs (AMD EPYC).", "r²SCAN+U single point with Berry-phase polarisation, 31 runs (20 atoms, 120 k-points, spin-polarised): 21 s to 2.3 min each on 16 vCPUs, summing to 27 min.", "HSE06 single point (20 atoms, 24 k-points, spin-polarised): 91 s on 16 vCPUs (Intel Xeon).", "HSE06 DFPT permittivity and Born charges with their ground state (20 atoms, 24 k-points, further k-points of its own for the field's response, spin-polarised): 6.1 min on 32 vCPUs (Intel Xeon).", "Together these used 14 vCPU-hours."]}}